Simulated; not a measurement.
{"material": "amorphous As₄₅Te₅₅", "family": "infrared chalcogenide glasses", "design": {"base": "Te", "second": "As", "second_percent": 45, "third": null, "third_percent": 0, "fourth": null, "fourth_percent": 0}, "nominal_atomic_percent": {"As": 45.0, "Te": 55.0}, "method": "One cell of this glass. A learned potential (a NEP) made a melt of about 100 atoms at 1400 K. The DFT code then cooled it on r²SCAN+rVV10's own forces, from 1200 to 300 K at 14 K/ps under 0.3 GPa, at Γ, with large-core PAW datasets, a cutoff of 300 eV, a smearing of 0.15 eV, steps of 12 fs and a loose convergence of the electrons. It then relaxed the atoms and the volume at 0 K, with its usual datasets. One cell's values scatter about the glass's. The load was chosen to bring six trial glasses near their measured densities when a learned potential cooled them. So fast a quench leaves more disorder than a real glass has, and the composition may really crystallise or unmix. The DFT code calculated the cells in r²SCAN+rVV10 at Γ, without spin. A cell counts as relaxed if no force is over 0.15 eV/Å. A learned potential proposes how the ions follow a strain or a field, and directions in which it slides are pinned. That can leave one cell's modulus a fifth too high. The moduli are Voigt's averages, an upper bound. Neighbours are counted within 0.4 Å of the sum of their covalent radii but not across four-membered rings, and their means are over the atoms. The mean bond length averages each kind of bond's median. The formation energy is from the elements' crystals, in the same build and at the same cutoff but on their own k-meshes, with no correction. The electrons' responses are plain r²SCAN's. ε∞ and the Born charges are by perturbation theory, on a shifted 2×2×2 mesh. The spectrum is the DFT code's, of independent electrons on a 2×2×2 mesh, with the empty bands raised by HSE06's shift. Tauc's line is fitted where α is 100,000 to 400,000 per cm. The index is at 1550 nm, from that spectrum alone. The index leaves out the defects' absorption, below the Tauc gap or under 0.25 eV in r²SCAN. From that cut up to the foot of the range of Tauc's fit, or to 0.2 eV above the cut if that is higher, ε₂ is capped by a curve of Tauc's form, (1 − cut/E)², which is scaled to meet the spectrum there, so that ε₂ falls to zero with no step. That shape is a choice. The cut, and the share of ε₂ that the cap keeps, are the whole glass's. A nearly gapless cell's index can be a fifth from the others'. In plain r²SCAN this cell's gap is 0.69 eV at Γ, but 0.55 eV on the spectrum's mesh, so a gap at Γ overstates its band gap.", "check_against_measurements": "None of these values has been checked against measurements.", "atoms_in_the_cell": {"As": 46, "Te": 56}, "density_g_per_cm3": 5.215, "youngs_modulus_gpa": null, "mean_coordination": 2.51, "mean_bond_length_angstrom": 2.627, "formation_energy_ev_per_atom": 0.1, "static_dielectric_constant": 19.653, "refractive_index": 3.864, "tauc_gap_ev": 0.881, "bulk_modulus_gpa": null, "shear_modulus_gpa": null, "electronic_dielectric_constant": 13.672, "hse06_gap_between_levels_at_gamma_ev": 1.036, "failures": [], "structure_relaxed_by_dft": {"cubic_cell_side_angstrom": 14.997, "positions_angstrom": {"As": [[11.443, 13.485, 13.38], [12.227, 4.583, 8.374], [11.743, 4.916, 12.695], [5.5, 12.641, 0.811], [10.61, 1.315, 12.117], [10.35, 14.439, 7.355], [2.721, 3.277, 6.033], [9.866, 10.443, 12.89], [7.034, 6.464, 4.954], [8.963, 6.341, 8.278], [11.541, 14.819, 1.821], [4.475, 5.614, 9.953], [5.244, 4.92, 7.713], [9.364, 6.713, 5.827], [12.029, 6.23, 2.247], [11.407, 12.205, 6.857], [2.295, 0.311, 3.529], [8.465, 5.679, 0.345], [0.707, 0.972, 0.972], [11.535, 12.603, 0.723], [10.712, 0.724, 5.315], [7.04, 8.492, 3.504], [7.593, 13.537, 1.846], [5.34, 14.839, 12.613], [1.056, 5.221, 8.474], [0.103, 7.728, 3.007], [13.37, 3.354, 10.248], [3.308, 1.096, 11.904], [4.36, 1.585, 2.976], [9.01, 12.84, 13.227], [10.491, 13.817, 3.819], [5.546, 7.163, 6.768], [14.13, 13.667, 5.344], [4.841, 14.9, 0.058], [11.672, 3.913, 14.948], [9.68, 11.927, 9.464], [12.227, 12.29, 4.547], [7.19, 8.032, 8.343], [1.353, 4.006, 4.011], [7.761, 11.748, 7.875], [5.849, 3.847, 11.008], [12.0, 1.575, 14.189], [12.301, 6.576, 9.847], [2.214, 12.335, 5.97], [5.848, 7.638, 10.416], [13.487, 13.362, 7.719]], "Te": [[1.874, 6.562, 14.501], [14.866, 6.63, 10.387], [11.85, 8.697, 8.338], [2.008, 4.621, 12.569], [3.439, 12.961, 3.696], [13.52, 9.357, 0.623], [12.714, 7.988, 4.107], [14.573, 1.804, 13.564], [10.817, 7.337, 13.281], [4.489, 1.897, 9.685], [1.806, 6.495, 4.708], [9.743, 4.155, 5.242], [6.793, 4.139, 1.651], [3.032, 3.614, 2.003], [12.084, 1.108, 9.978], [9.154, 11.496, 1.34], [7.744, 6.636, 11.89], [4.215, 12.538, 12.06], [1.782, 14.228, 10.553], [6.445, 10.775, 4.712], [2.674, 9.669, 1.112], [9.52, 3.702, 12.053], [14.98, 11.379, 8.53], [13.271, 1.13, 5.479], [5.104, 2.766, 5.168], [8.762, 9.76, 10.649], [2.375, 8.952, 9.42], [4.533, 3.7, 13.319], [14.191, 9.208, 7.002], [6.223, 11.32, 13.612], [8.631, 2.219, 2.231], [1.071, 10.174, 3.489], [2.299, 14.17, 14.761], [13.607, 7.518, 13.597], [0.555, 11.095, 14.829], [5.007, 7.595, 2.173], [1.708, 9.976, 11.934], [6.612, 7.427, 14.623], [1.831, 0.837, 6.085], [12.076, 4.04, 3.687], [14.189, 4.035, 0.711], [14.093, 13.999, 1.723], [12.18, 11.393, 12.035], [9.579, 7.192, 2.229], [3.944, 13.051, 7.824], [14.695, 14.07, 12.384], [3.589, 8.48, 13.364], [14.131, 5.154, 6.704], [7.673, 4.06, 8.149], [8.392, 0.367, 0.1], [8.999, 10.554, 5.876], [2.989, 9.83, 5.724], [7.765, 14.17, 6.909], [8.399, 13.745, 10.836], [4.548, 10.418, 8.468], [0.763, 2.767, 9.36]]}}, "notes_on_the_results": {"why_null": "Values of youngs_modulus_gpa, bulk_modulus_gpa and shear_modulus_gpa that aren't known to be sound are left out."}, "run_times": ["melt and quench on a learned NEP in LAMMPS, and an anneal on PET-MAD-S 1.6, of which only 4 hot melts are used here, 6 runs (98 to 102 atoms): 725 to 747 s each on 4 vCPUs (Intel Xeon).", "r²SCAN+rVV10 dynamics in the DFT code, for one of a quench's four stages, 16 runs (98 to 102 atoms): 152 to 205 s each on one H100.", "r²SCAN+rVV10 relaxation, 4 runs (98 to 102 atoms): 85 to 304 s each on 8 vCPUs (AMD EPYC, Intel Xeon).", "r²SCAN optical spectrum and HSE06 levels in the DFT code, 4 runs (98 to 102 atoms): 131 to 187 s each on 16 vCPUs (AMD EPYC).", "r²SCAN+rVV10 elastic constants in the DFT code, with the ions' moves proposed by the learned potential PET-MAD-S 1.6, 4 runs (98 to 102 atoms): 182 to 337 s each on 16 vCPUs (AMD EPYC, Intel Xeon).", "r²SCAN response to a field in the DFT code, 3 runs (98 to 102 atoms): 24 to 36 s each on one H100.", "r²SCAN+rVV10 force constants in the DFT code, along moves proposed by the learned potential PET-MAD-S 1.6, 3 runs (98 to 102 atoms): 164 to 203 s each on 16 vCPUs (AMD EPYC, Intel Xeon)."]}